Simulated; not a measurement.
{"formula": "Sr2FeCuSn4", "space_group": "Amm2", "property": "orbital make-up of the electronic states", "method": {"name": "r²SCAN, with Löwdin's projections of the states", "program": "our DFT code", "known_error": "In our tests on 61 crystals, our DFT code and VASP agreed within 0.05 eV on a centre and 1 point on a share nine times in ten, but another choice of orbitals often changes a share by 10 to 60% of itself, and typically moves a centre by 0.1 eV, or by 0.3 for an early metal's d and 0.7 for a metal's p."}, "notes": ["Our DFT code projects the states on free atoms' orbitals, made orthogonal by Löwdin's method, and our own script averages over energy, so counts and shares are approximate.", "A shell's centre is the mean energy of the middle 80% of its filled states, over all its element's atoms, and its marks are the means around their 10% and 90% points. Its count includes its share of the bonds, so a formally empty shell has one too.", "Energies are from the Fermi level, and states are counted down to −12 eV, or −17 for Sn 5s and Sn 5p. A shell may have gaps between its marks, so its centre is a mean and needn't be a level. Weight in a distant band can pull a mark far out, and the centre too.", "Densities of states are of both spins, and are converged to about 5%, except beside narrow peaks and in dips. Those at the Fermi level are averaged over about 0.1 eV, so beside a steep edge they take in its tail.", "The rest of the states lies in shells that aren't named, such as most elements' outer s, or in no orbital, as between the atoms. Most metals' empty p shells aren't projected on, so their neighbours' counts and shares take in part of that weight.", "The empty d shell of Sr is projected on for the shares, and not for the counts.", "The d shell of Sr is wide enough to take in part of the neighbours' states, so its weight at the Fermi level can be too high.", "These states are calculated without spin–orbit coupling, which would split Sn 5p.", "The remaining notes are on the crystal's structure and ground state.", "r²SCAN puts the magnetic metals Cr, Fe and Co too low in energy beside many of their compounds, so one that has been made can seem unstable, most of all where that element is among its competing phases.", "r²SCAN can give a metal moments that are too large, or that the real one lacks, and can choose the wrong order."], "structure": {"cell": {"a": 4.539, "b": 4.688, "c": 19.43}, "sites": [["Sr", "2a", 0, 0, 0], ["Sr", "2b", 0.5, 0, 0.2151], ["Fe", "2a", 0, 0, 0.7881], ["Cu", "2b", 0.5, 0, 0.4343], ["Sn", "2a", 0, 0, 0.3599], ["Sn", "2a", 0, 0, 0.6542], ["Sn", "2b", 0.5, 0, 0.5659], ["Sn", "2b", 0.5, 0, 0.8605]], "relaxed_in": "r²SCAN", "starting_structure": "a calculated one from the Open Quantum Materials Database"}, "values": {"filled_shells": {"Fe 3d": {"electrons_per_atom": 6.7, "centre_eV": -2.62, "lower_mark_eV": -3.9, "upper_mark_eV": -0.5}, "Cu 3d": {"electrons_per_atom": 9.8, "centre_eV": -3.21, "lower_mark_eV": -3.8, "upper_mark_eV": -2.4}, "Sn 5s": {"electrons_per_atom": 1.5, "centre_eV": -7.45, "lower_mark_eV": -9.5, "upper_mark_eV": -3.0}, "Sn 5p": {"electrons_per_atom": 3.3, "centre_eV": -2.52, "lower_mark_eV": -6.1, "upper_mark_eV": -0.6}}, "states_at_the_fermi_level_per_eV_per_atom": 0.41, "mean_states_per_eV_per_atom_in_ranges_from_the_fermi_level": {"−1.5 to 0 eV": 0.58, "−0.3 to 0 eV": 0.51, "0 to 0.3 eV": 0.33, "0 to 1.5 eV": 0.44}, "shares_at_the_fermi_level_percent": {"Sn 5p": 41, "Fe 3d": 26, "Sr 4d": 18, "Sn 5s": 5, "Cu 3d": 4, "the rest": 6}, "states_at_the_fermi_level_per_eV_per_atom_of_its_element": {"Sr 4d": 0.3, "Fe 3d": 0.87, "Cu 3d": 0.13, "Sn 5s": 0.038, "Sn 5p": 0.34}}, "ground_state": {"method": "r²SCAN", "program": "our DFT code", "energy_above_hull_meV_per_atom": 96, "magnetic_order": "antiferromagnetic"}, "notes_on_the_results": {"notes": ["Within 1.5 eV of the Fermi level the density of states, per eV and atom and averaged over about 0.1 eV, is highest (0.76) at the lower end of that range. Within 1.5 eV of the Fermi level it is lowest (0.27) at +0.45 eV."]}, "run_times": {"this_property": ["Our DFT code, r²SCAN single point with density of states, 2 runs (16 atoms, 128 k-points, 840-point k-mesh for the density of states, spin-polarised): 3.5 to 8.4 min each on 16 vCPUs.", "Of these, the runs added for the analysis of the shells (methods run: r²SCAN) used 2.2 vCPU-hours.", "Of these, the runs added for the analysis of the Fermi level (methods run: r²SCAN) used 55 vCPU-minutes.", "A calculation may also rest on runs that weren't added for it."]}}